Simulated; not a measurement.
{"material": "La(001) on Nb₂C(01−11) (anti-CdI₂ structure)", "family": "metal films on conducting carbides and nitrides", "design": {"metal": "La(001)", "substrate": "Nb2C(01-11)"}, "interface": "La(001) on Nb₂C(01−11) (anti-CdI₂ structure)", "metal_structure": "fcc", "model": "A clean film on a clean face, at 0 K. It is strained to a common cell with at least six of its atoms to a layer, and never to a smaller one or a multiple of that, even where the two lattices match, so it usually meets the face at many different sites. The work of adhesion is the work to part them, or twice the metal's surface energy if that is less. The contact angle follows from it by the Young–Dupré equation.", "method": "r²SCAN+rVV10 with PAW at 450 eV, in the DFT code. The learned potential PET-MAD searched for the face's reconstruction and the film's placing, and DFT relaxed the lowest that it found, with the ceramic's lower half held and the film's outer layers rigid. There is no dipole correction. Each material's crystal and surface energy, and an insulator's band edges, were calculated once beforehand, and aren't among this design's timed runs.", "check_against_measurements": {"summary": "The work of adhesion was compared with published wetting, mostly read at second hand (Samsonov 1980, Xiao 1996, Nicholas 1998, Frage 2002, and others). Nearly all is of liquid drops, whose works were divided by 0.78, the median ratio of the liquids' measured tensions to the calculated surface energies. Only six pairs on these crystals were scored, too few for a verdict. Changes between Ag, Cu, Co and Ni on TiN were 0.89 J/m² off, against 1.68 for predicting none. The one change of substrate was 2.7 J/m² off, against a single doubtful angle for Co on ZrN, so the least change is supported only for a change of metal. On TiN and TiC, Ag, Cu, Co and Sn came out 0.5 to 1.2 J/m² too high. Pairs that reacted in the laboratory or were disputed were left out, though some are allowed here, such as Co on TiC. The angle was not scored, and the height is unchecked. Those six are all on the rock salt structure. Two that were found later, Cu on Mo₂C and Ag on Ti₂SnC, were missed by 0.1 and 0.2 J/m². The second was calculated to wet fully, so its value is just twice silver's surface energy. The other structures are unchecked, as are films of Sb, Bi and compounds.", "properties": {"work of adhesion": {"bar": "missed, with an error in a change of 1.30 J/m² where at most 0.45 was allowed, on 4 independent changes where 8 were needed", "least_change_taken_as_resolved": "1.5 J/m²"}}}, "caution": "Some of these results are doubtful; see the notes after them.", "work_of_adhesion_J_per_m2": 1.68, "work_to_part_J_per_m2": 2.58, "work_to_part_before_sides_relax_J_per_m2": 2.86, "work_to_part_by_PET_MAD_J_per_m2": 2.17, "given_back_as_sides_relax_J_per_m2": {"film": 0.24, "ceramic": 0.05}, "contact_angle_degrees": 0, "metal_surface_energy_J_per_m2": 0.84, "ceramic_surface_energy_mean_of_both_faces_J_per_m2": 2.74, "first_layer_above_highest_ceramic_atom_angstrom": 2.49, "first_layer_to_nearest_ceramic_atom": {"La–Nb": {"least_angstrom": 2.76, "mean_angstrom": 3.08, "film_atoms": 8, "film_atoms_near_the_least": 4, "near_means_within_angstrom": 0.35}, "La–C": {"least_angstrom": 2.63, "mean_angstrom": 3.05, "film_atoms": 8, "film_atoms_near_the_least": 6, "near_means_within_angstrom": 0.35}}, "in_the_top_angstrom_of_a_cell_of_the_bare_face": "1 C and 2 Nb", "area_angstrom2": 106.2, "film_principal_strains": [0.0187, -0.0473], "angle_as_laid_between_film_shortest_in_plane_bond_and_face_shortest_repeat_degrees": 35.9, "k_mesh": [4, 2, 1], "crystals": ["Nb₂C is indexed in P-3m1, with a = 3.127 Å, c = 4.972 Å, as DFT relaxed it. It started from the Materials Project's entry mp-2318, which PET-MAD relaxed first."], "structure_relaxed_by_PET_MAD": {"cell_angstrom": [[-4.69, 5.661, 0.0], [-9.381, -11.323, 0.0], [0.0, 0.0, 29.27]], "elements": ["Nb", "Nb", "Nb", "Nb", "Nb", "Nb", "C", "C", "C", "C", "C", "C", "Nb", "Nb", "Nb", "Nb", "Nb", "Nb", "Nb", "Nb", "Nb", "Nb", "Nb", "Nb", "C", "C", "C", "C", "C", "C", "Nb", "Nb", "Nb", "Nb", "Nb", "Nb", "Nb", "Nb", "Nb", "Nb", "Nb", "Nb", "C", "C", "C", "C", "C", "C", "Nb", "Nb", "Nb", "Nb", "Nb", "Nb", "Nb", "Nb", "Nb", "Nb", "Nb", "Nb", "C", "C", "C", "C", "C", "C", "Nb", "Nb", "Nb", "Nb", "Nb", "Nb", "La", "La", "La", "La", "La", "La", "La", "La", "La", "La", "La", "La", "La", "La", "La", "La", "La", "La", "La", "La", "La", "La", "La", "La", "La", "La", "La", "La", "La", "La", "La", "La"], "positions_angstrom": [[-9.381, -4.595, 5.521], [-6.254, -4.595, 5.521], [-7.818, 1.067, 5.521], [-4.691, 1.067, 5.521], [-1.564, 1.067, 5.521], [-12.508, -4.595, 5.521], [-10.945, -3.123, 5.5], [-7.818, -3.123, 5.5], [-4.691, -3.123, 5.5], [-6.254, 2.538, 5.5], [-3.127, 2.538, 5.5], [-9.381, -8.785, 5.5], [-9.38, -1.643, 5.826], [-6.254, -1.643, 5.826], [-3.127, -1.643, 5.826], [-4.69, 4.019, 5.826], [-10.944, -7.304, 5.826], [-7.817, -7.304, 5.826], [-10.944, -3.311, 7.8], [-7.817, -3.311, 7.8], [-4.69, -3.311, 7.8], [-6.254, 2.35, 7.8], [-3.126, 2.35, 7.8], [-9.38, -8.972, 7.8], [-9.381, -1.775, 7.972], [-6.254, -1.775, 7.972], [-3.127, -1.775, 7.972], [-4.69, 3.886, 7.972], [-10.944, -7.437, 7.972], [-7.817, -7.437, 7.972], [-6.254, -5.909, 8.168], [-7.817, -0.248, 8.168], [-4.69, -0.248, 8.168], [-1.564, -0.248, 8.168], [-12.508, -5.909, 8.168], [-9.381, -5.909, 8.168], [-9.385, -2.005, 10.161], [-6.263, -2.008, 10.163], [-3.116, -2.01, 10.164], [-4.69, 3.658, 10.153], [-10.954, -7.671, 10.169], [-7.807, -7.667, 10.161], [-6.25, -6.13, 10.378], [-7.829, -0.475, 10.38], [-4.691, -0.491, 10.37], [-1.557, -0.473, 10.378], [-12.516, -6.135, 10.377], [-9.382, -6.149, 10.373], [-10.944, -4.633, 10.499], [-7.825, -4.622, 10.51], [-4.692, -4.605, 10.485], [-6.256, 1.026, 10.501], [-3.131, 1.031, 10.505], [-9.382, -10.267, 10.486], [-6.232, -6.258, 12.52], [-7.861, -0.61, 12.519], [-4.692, -0.683, 12.514], [-1.534, -0.601, 12.521], [-12.543, -6.265, 12.525], [-9.377, -6.337, 12.514], [-10.942, -4.813, 12.729], [-7.815, -4.802, 12.745], [-4.692, -4.722, 12.757], [-6.261, 0.838, 12.73], [-3.127, 0.849, 12.744], [-9.386, -10.384, 12.739], [-9.382, -3.346, 12.836], [-6.29, -3.277, 12.826], [-3.073, -3.284, 12.825], [-4.696, 2.305, 12.791], [-10.992, -8.943, 12.84], [-7.762, -8.942, 12.808], [-7.797, 5.846, 15.349], [-9.276, 2.198, 15.434], [-12.49, 0.396, 15.391], [-15.664, -0.003, 15.301], [-9.555, 9.208, 15.405], [-11.089, 5.678, 15.319], [-9.945, -1.998, 15.477], [-13.936, -3.674, 15.368], [-4.774, 5.638, 18.16], [-6.293, 2.499, 18.087], [-9.495, 0.421, 18.17], [-12.656, -1.88, 18.226], [-7.036, 8.54, 18.104], [-8.821, 5.107, 18.336], [-11.897, 3.06, 18.252], [-15.072, 1.0, 18.334], [-6.379, 4.948, 21.155], [-9.31, 2.825, 21.155], [-12.242, 0.702, 21.155], [-15.173, -1.421, 21.155], [-8.724, 7.779, 21.155], [-11.656, 5.656, 21.155], [-9.897, -2.129, 21.155], [-12.828, -4.252, 21.155], [-3.74, 4.594, 23.77], [-6.672, 2.471, 23.77], [-9.604, 0.348, 23.77], [-12.535, -1.775, 23.77], [-6.086, 7.425, 23.77], [-9.017, 5.302, 23.77], [-11.949, 3.179, 23.77], [-14.88, 1.056, 23.77]]}, "structure_relaxed_by_DFT": {"cell_angstrom": [[-4.69, 5.661, 0.0], [-9.381, -11.323, 0.0], [0.0, 0.0, 29.27]], "elements": ["Nb", "Nb", "Nb", "Nb", "Nb", "Nb", "C", "C", "C", "C", "C", "C", "Nb", "Nb", "Nb", "Nb", "Nb", "Nb", "Nb", "Nb", "Nb", "Nb", "Nb", "Nb", "C", "C", "C", "C", "C", "C", "Nb", "Nb", "Nb", "Nb", "Nb", "Nb", "Nb", "Nb", "Nb", "Nb", "Nb", "Nb", "C", "C", "C", "C", "C", "C", "Nb", "Nb", "Nb", "Nb", "Nb", "Nb", "Nb", "Nb", "Nb", "Nb", "Nb", "Nb", "C", "C", "C", "C", "C", "C", "Nb", "Nb", "Nb", "Nb", "Nb", "Nb", "La", "La", "La", "La", "La", "La", "La", "La", "La", "La", "La", "La", "La", "La", "La", "La", "La", "La", "La", "La", "La", "La", "La", "La", "La", "La", "La", "La", "La", "La", "La", "La"], "positions_angstrom": [[-9.381, -4.595, 5.521], [-6.254, -4.595, 5.521], [-7.818, 1.067, 5.521], [-4.691, 1.067, 5.521], [-1.564, 1.067, 5.521], [-12.508, -4.595, 5.521], [-10.945, -3.123, 5.5], [-7.818, -3.123, 5.5], [-4.691, -3.123, 5.5], [-6.254, 2.538, 5.5], [-3.127, 2.538, 5.5], [-9.381, -8.785, 5.5], [-9.38, -1.643, 5.826], [-6.254, -1.643, 5.826], [-3.127, -1.643, 5.826], [-4.69, 4.019, 5.826], [-10.944, -7.304, 5.826], [-7.817, -7.304, 5.826], [-10.944, -3.311, 7.8], [-7.817, -3.311, 7.8], [-4.69, -3.311, 7.8], [-6.254, 2.35, 7.8], [-3.126, 2.35, 7.8], [-9.38, -8.972, 7.8], [-9.381, -1.775, 7.972], [-6.254, -1.775, 7.972], [-3.127, -1.775, 7.972], [-4.69, 3.886, 7.972], [-10.944, -7.437, 7.972], [-7.817, -7.437, 7.972], [-6.254, -5.909, 8.168], [-7.817, -0.248, 8.168], [-4.69, -0.248, 8.168], [-1.564, -0.248, 8.168], [-12.508, -5.909, 8.168], [-9.381, -5.909, 8.168], [-9.383, -1.99, 10.163], [-6.262, -1.993, 10.155], [-3.115, -1.994, 10.154], [-4.689, 3.677, 10.154], [-10.952, -7.655, 10.159], [-7.803, -7.652, 10.159], [-6.242, -6.104, 10.355], [-7.822, -0.444, 10.345], [-4.688, -0.458, 10.342], [-1.552, -0.442, 10.346], [-12.51, -6.105, 10.346], [-9.378, -6.119, 10.345], [-10.939, -4.592, 10.514], [-7.817, -4.588, 10.527], [-4.687, -4.566, 10.498], [-6.251, 1.071, 10.512], [-3.123, 1.071, 10.522], [-9.374, -10.223, 10.51], [-6.222, -6.217, 12.514], [-7.848, -0.567, 12.478], [-4.689, -0.629, 12.488], [-1.54, -0.568, 12.493], [-12.53, -6.229, 12.492], [-9.364, -6.281, 12.492], [-10.934, -4.77, 12.726], [-7.803, -4.76, 12.75], [-4.687, -4.677, 12.758], [-6.262, 0.878, 12.73], [-3.113, 0.886, 12.74], [-9.381, -10.358, 12.75], [-9.375, -3.268, 12.834], [-6.272, -3.215, 12.805], [-3.089, -3.229, 12.822], [-4.682, 2.369, 12.795], [-10.97, -8.894, 12.844], [-7.771, -8.892, 12.832], [-7.748, 5.89, 15.286], [-9.32, 2.303, 15.428], [-12.397, 0.385, 15.345], [-15.658, -0.118, 15.222], [-9.632, 9.212, 15.277], [-11.195, 5.667, 15.262], [-9.934, -2.083, 15.444], [-13.88, -3.633, 15.406], [-4.6, 5.594, 18.208], [-6.372, 2.501, 18.216], [-9.547, 0.397, 18.363], [-12.625, -1.798, 18.463], [-6.955, 8.396, 18.024], [-8.854, 5.231, 18.473], [-11.926, 3.165, 18.362], [-14.997, 1.014, 18.421], [-6.413, 5.0, 20.962], [-9.344, 2.877, 20.962], [-12.276, 0.754, 20.962], [-15.207, -1.369, 20.962], [-8.758, 7.831, 20.962], [-11.69, 5.708, 20.962], [-9.931, -2.077, 20.962], [-12.862, -4.2, 20.962], [-3.774, 4.646, 23.577], [-6.706, 2.523, 23.577], [-9.638, 0.4, 23.577], [-12.569, -1.723, 23.577], [-6.12, 7.477, 23.577], [-9.051, 5.354, 23.577], [-11.983, 3.231, 23.577], [-14.914, 1.108, 23.577]]}, "work_of_adhesion_is_capped": "The calculated work to part is larger than the metal's own work of cohesion, so the work of adhesion is the latter. The work to part is the interface's, and a margin of under about 0.1 J/m² doesn't settle which would break first.", "notes_on_the_results": {"warnings": ["The first layer's atoms have moved sideways against one another by 0.9 Å in rms, so that layer has turned or rearranged under the rest of the film, and the results are for that structure. In PET-MAD this placing takes 2.17 J/m² to part, against a median of 2.15 for all 16."]}, "run_times": ["search of a film's placings with PET-MAD (104 atoms): 64 s on 16 vCPUs (AMD EPYC).", "r²SCAN+rVV10 relaxation of a slab, 5 runs (32 to 104 atoms): 67 to 1,334 s each on 16 vCPUs (AMD EPYC, Intel Xeon)."]}